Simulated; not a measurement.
{"formula": "Ag2BeSnSe4", "space_group": "I-4", "property": "point defect", "of": {"defect": "Al on Be's site"}, "method": {"name": "r²SCAN+rVV10 supercell at one k-point, searched from several starting structures in PBEsol, corrected for its size, and set against HSE06's band edges", "program": "VASP 6.6.1, with our DFT code for the band edges and the permittivity, and pydefect 0.10.1 for the correction", "known_error": "Twenty donors' levels were 0.15 eV from measured ones on average, but the seven deeper than 0.1 eV were 0.4 off and the worst 1.4; formation energies were 0.5 eV off for Schottky and Frenkel pairs, nearly all in halides, and a like calculation of neutral oxygen vacancies was 0.8 eV off."}, "notes": ["Charges from +1 to −1 were calculated, in a supercell of 48 atoms whose images lie 10.9 Å apart. There, at one mean-value k-point, away from Γ, VASP relaxed nine defect structures with PBEsol, and then, with r²SCAN+rVV10, the best at each charge that the defect held. A relaxation stops, often at its first step in the second functional, once it is predicted to gain under 4 meV more in the first or 8 meV in the second, and that gain is counted. One that runs out of steps may have up to 50 meV left. The size correction (after Kumagai and Oba) uses a static permittivity of 10.9 to 11.1 by axis.", "Only the nearest neighbours are listed, so longer bonds may be left out.", "The remaining notes are on the crystal's structure and ground state.", "r²SCAN+rVV10 puts Cu's and Ag's filled d levels too high, so such a compound's gap is typically 0.6 to 1.1 eV too narrow, and can close."], "values": {"host_band_gap_eV": 1.43, "stable_charges": [1, 0], "transition_levels": [{"charges": "+1/0", "above_valence_band_eV": 1.42, "below_conduction_band_eV": 0.02, "kind": "shallow donor"}], "formation_energy_with_fermi_level_at_valence_band_top_eV": {"+1": -0.45, "0": 0.97, "-1": 2.77}, "formation_energy_with_fermi_level_in_mid_gap_eV": 0.27, "growth_for_these_energies": {"favours_the_defect": "most", "chemical_potentials_from_elements_at_0_K_eV": {"Al": -2.37, "Be": -1.7}, "in_equilibrium_with": ["the phases into which the crystal would decompose, in its place", "solid AgAlSe₂ from the Materials Project", "solid AgSnSe₂ from the Materials Project"]}}, "structure": {"cell": {"a": 5.965, "c": 10.844}, "sites": [["Ag", "2a", 0, 0, 0], ["Ag", "2c", 0, 0.5, 0.25], ["Be", "2b", 0, 0, 0.5], ["Sn", "2d", 0, 0.5, 0.75], ["Se", "8g", 0.2159, 0.227, 0.6127]], "relaxed_in": "r²SCAN+rVV10", "starting_structure": "a calculated one from the Alexandria database"}, "ground_state": {"method": "r²SCAN+rVV10", "program": "our DFT code", "energy_above_hull_meV_per_atom": 15, "magnetic_order": "none"}, "notes_on_the_results": {"notes": ["Aligned by the mean electrostatic potential, HSE06's valence-band top lies 0.36 eV below r²SCAN+rVV10's, and its conduction-band bottom 0.22 eV above r²SCAN+rVV10's, whose gap is 0.85 eV with the supercell's settings. These values leave out spin–orbit coupling, which narrows the ground state's gap by 0.04 eV. Unless it is said below, a deep level stays put while those edges move, so its depth changes by that edge's shift.", "The level (+1/0) is shallow: no deeper state of its electron was found by a search that began in PBEsol, and a hydrogen-like model with a calculated band mass of 0.14 free-electron masses binds it by roughly 0.016 eV. No negative state was found to be stable in the gap (though the crossing (+1/−1) lies only 0.17 eV inside the conduction band).", "At a charge of +1, it has 4 Se at 2.38 Å, where Be had 4 Se at 2.23 Å.", "At a charge of −1 it or the atoms near it can rearrange, but the best such structure that was found misses being stable by 0.36 eV where it comes nearest: it has 4 Se at 2.28 to 2.41 Å, where Be had 4 Se at 2.23 Å, and lies 0.3 Å off the site, and 2 Se atoms have moved 0.6 to 0.8 Å off their sites.", "These energies put the crystal 15 meV per atom above its competing phases of other formulas, which is within the functional's error, so it is taken as level with them, which narrows the chemical potentials' range or fixes them.", "At a charge of −1 the extra electrons spread widely from each of the search's usual starting structures that settled in PBEsol, whose conduction band lies too low. So three distorted starting structures were relaxed again at a k-point where that band lies 0.16 eV higher. The lowest structure that kept those electrons localised was relaxed in r²SCAN+rVV10 at the usual k-point, and kept them there too.", "With the Fermi level less than 0.45 eV above the valence-band top its energy is below zero, so it would form until it had pushed the Fermi level back."]}, "run_times": {"this_property": ["Our DFT code, r²SCAN single point, 2 runs (8 atoms): 10 s (4×4×4 k-mesh) and 19 s (200 k-points) on 4 vCPUs (AMD EPYC).", "Our DFT code, r²SCAN single point with band energies, 3 runs (8 atoms): from 12 s (5×5×5 k-mesh, bands at 4 k-points) to 32 s (128 k-points, bands at 97 k-points) on 4 vCPUs (AMD EPYC), summing to 59 s.", "Our DFT code, HSE06 single point with band energies (8 atoms, 75 k-points, bands at 2 k-points): 68 s on 16 vCPUs (AMD EPYC).", "Our DFT code, r²SCAN DFPT Γ-point phonons, permittivity and Born charges with their ground state (8 atoms, 128 k-points, 9×9×9 k-mesh for the density and further k-points of its own for the field's response): 1.9 min on 16 vCPUs (AMD EPYC).", "pydefect, finite-size charge corrections, 12 runs: 2 to 3 s each on 4 vCPUs (AMD EPYC), summing to 26 s.", "Its runs, timed or not, include those on the perfect crystal, and any on an element, but not those behind its hull of competing phases."]}}